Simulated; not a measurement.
{"material": "amorphous La₀.₈Zr₀.₂O₁.₁₆N₀.₂₉ on 4H-SiC", "family": "amorphous insulators on GaN and silicon carbide", "design": {"channel": "4H-SiC", "host": "La", "guest": "Zr", "share": 0.2, "nitrogen": 0.2}, "what": "one cell of amorphous La₀.₈Zr₀.₂O₁.₁₆N₀.₂₉", "formula": "La32Zr8N12O46", "method": "Quenched from the melt with the learned potential PET-MAD, which also gave the vibrations, and relaxed with its cell in r²SCAN (our DFT code). The gap with vibrations is from one snapshot, so its difference from the gap at rest is noisy. A gap is at Γ. It passes over one filled level for every 20 anions, and up to as many empty ones that are spread over fewer than ten atoms. The optical permittivity is from r²SCAN in VASP.", "check_against_measurements": {"summary": "Barriers for holes were compared with 18 photoemission values from three groups, mostly of simple oxides on GaN. A change of insulator within one group's values was 0.63 eV off, against 1.03 eV for predicting no change, but among the metal oxides alone it was hardly better than predicting no change. Barriers for electrons failed the same check (1.6 eV off, no better than no change), and oxynitrides, the interface's own dipole and the other properties are unchecked.", "properties": {"barrier for holes": {"bar": "missed, with an error in a change of 0.63 eV, where 0.5 was allowed and predicting no change gives 1.03", "least_change_taken_as_resolved": "0.65 eV"}}, "failed": {"barrier for electrons": "an error in a change of 1.63 eV, against a bar of 0.50 and 1.60 for predicting no change"}}, "known_limit": "Against 12 measured cases on GaN and SiC, ten of this method's conduction edges were within about 0.8 eV, as often high as low. MgO's was about 3 eV too low, and that of an oxide of Al and Ti 1.5 eV too high. So a change in the barrier for electrons between insulators was no better than predicting none.", "caveats": ["By our own rule, a cell is partly crystallised if its cations' strongest Bragg peak is over half a perfect crystal's. Glassy ones have 0.15 to 0.4 of it, and some lie between.", "The hybrid's gaps of these glasses can miss those of real films by about 2 eV either way. Silica's is 9.9 eV against a measured 8.9 (Afanas'ev and Stesmans, 2000), and MgO's barriers on GaN are 2.3 eV for holes and 0.1 for electrons, against a measured 1.2 and 2.8 (Supardan and colleagues, 2019)."], "quench_ps": 13.8, "partly_crystallised": false, "density_g_cm3": 5.772, "optical_permittivity_zz": 4.699, "gap_ev": {"r2scan": 2.436, "hse06": 3.183, "dielectric_dependent_pbe0": 3.651, "dielectric_dependent_pbe0_with_vibrations": 3.847}, "cations": {"La": {"anions_around": 6.125, "median_bond_angstrom": 2.467}, "Zr": {"anions_around": 5.375, "median_bond_angstrom": 2.117}}, "largest_force_left_ev_angstrom": 0.046, "structure_from_learned_potential": {"lattice_angstrom": [[12.052, 0.0, 0.0], [0.0, 12.052, 0.0], [0.0, 0.0, 12.052]], "sites_fractional": [["La", 0.0793, 0.757, 0.3436], ["La", 0.7232, 0.4516, 0.7358], ["La", 0.5677, 0.6113, 0.5392], ["La", 0.4445, 0.4422, 0.0206], ["La", 0.5481, 0.2291, 0.8083], ["O", 0.8678, 0.5956, 0.6762], ["N", 0.0109, 0.8996, 0.4593], ["La", 0.909, 0.9604, 0.835], ["O", 0.0623, 0.1835, 0.9832], ["O", 0.662, 0.2804, 0.3663], ["N", 0.8708, 0.4239, 0.8688], ["N", 0.3043, 0.0302, 0.0515], ["O", 0.9148, 0.3788, 0.6141], ["La", 0.9351, 0.7004, 0.0784], ["O", 0.0687, 0.6675, 0.9211], ["O", 0.8488, 0.5413, 0.1834], ["O", 0.6745, 0.4237, 0.538], ["O", 0.4807, 0.4549, 0.3949], ["La", 0.2731, 0.351, 0.3394], ["N", 0.0363, 0.6215, 0.4931], ["Zr", 0.4061, 0.1608, 0.0597], ["O", 0.2005, 0.5671, 0.6996], ["La", 0.1287, 0.9755, 0.6022], ["O", 0.6018, 0.4814, 0.1362], ["La", 0.9304, 0.139, 0.1161], ["O", 0.5264, 0.094, 0.9481], ["La", 0.1844, 0.749, 0.7746], ["La", 0.0131, 0.5235, 0.7942], ["O", 0.5988, 0.6468, 0.3061], ["O", 0.9515, 0.1572, 0.4744], ["O", 0.6173, 0.8672, 0.2095], ["O", 0.136, 0.7551, 0.1416], ["N", 0.208, 0.3979, 0.5311], ["Zr", 0.2264, 0.6359, 0.0435], ["N", 0.5104, 0.079, 0.1773], ["La", 0.6277, 0.9604, 0.621], ["La", 0.1517, 0.9051, 0.0187], ["Zr", 0.2032, 0.5649, 0.5236], ["O", 0.2426, 0.1867, 0.661], ["O", 0.3078, 0.0133, 0.5207], ["La", 0.5905, 0.6907, 0.1062], ["O", 0.1046, 0.3373, 0.7861], ["O", 0.0799, 0.5179, 0.1185], ["O", 0.8178, 0.0589, 0.2503], ["La", 0.1995, 0.1438, 0.8472], ["La", 0.4153, 0.9071, 0.178], ["La", 0.7849, 0.2496, 0.5301], ["La", 0.3944, 0.621, 0.3073], ["O", 0.3403, 0.3128, 0.1407], ["N", 0.7644, 0.9668, 0.4697], ["La", 0.8866, 0.786, 0.5964], ["O", 0.8912, 0.4195, 0.3781], ["O", 0.1038, 0.3153, 0.2348], ["O", 0.6035, 0.5986, 0.7185], ["O", 0.2759, 0.7718, 0.9507], ["O", 0.2087, 0.9508, 0.8192], ["La", 0.6558, 0.9981, 0.055], ["La", 0.6934, 0.4747, 0.313], ["Zr", 0.9747, 0.4305, 0.2278], ["N", 0.553, 0.8472, 0.9816], ["O", 0.5013, 0.8369, 0.7229], ["O", 0.2146, 0.8034, 0.5934], ["O", 0.2246, 0.5455, 0.3485], ["O", 0.2584, 0.4945, 0.9487], ["La", 0.1669, 0.3474, 0.0431], ["La", 0.6269, 0.0957, 0.3331], ["La", 0.2955, 0.3949, 0.7361], ["Zr", 0.9032, 0.0152, 0.4], ["O", 0.0156, 0.1046, 0.73], ["N", 0.3832, 0.6201, 0.1089], ["O", 0.5771, 0.1403, 0.5215], ["O", 0.3694, 0.6359, 0.5157], ["N", 0.3557, 0.2628, 0.9084], ["O", 0.5848, 0.8036, 0.4997], ["O", 0.8903, 0.3253, 0.1318], ["O", 0.746, 0.655, 0.9925], ["O", 0.6046, 0.3995, 0.901], ["La", 0.3843, 0.8367, 0.5196], ["La", 0.0763, 0.2704, 0.5887], ["La", 0.7257, 0.7925, 0.3503], ["Zr", 0.5283, 0.3244, 0.4882], ["N", 0.7683, 0.8749, 0.7351], ["O", 0.9587, 0.9, 0.0122], ["O", 0.4669, 0.0691, 0.7131], ["O", 0.7768, 0.6297, 0.4604], ["N", 0.4582, 0.3135, 0.6441], ["O", 0.8191, 0.1112, 0.9654], ["La", 0.7608, 0.4476, 0.0268], ["La", 0.4186, 0.9358, 0.8632], ["O", 0.3949, 0.231, 0.4296], ["La", 0.6497, 0.7479, 0.8294], ["Zr", 0.901, 0.5275, 0.5148], ["La", 0.9095, 0.2415, 0.8328], ["Zr", 0.388, 0.147, 0.5845], ["O", 0.9113, 0.7732, 0.2583], ["O", 0.0162, 0.8452, 0.7187], ["O", 0.3442, 0.8126, 0.329], ["O", 0.7405, 0.2413, 0.7196]]}, "structure_after_r2scan": {"lattice_angstrom": [[11.579, 0.057, 0.097], [0.057, 12.403, -0.027], [0.097, -0.027, 12.178]], "sites_fractional": [["La", 0.0776, 0.7455, 0.3374], ["La", 0.7108, 0.4457, 0.7441], ["La", 0.5684, 0.6109, 0.5473], ["La", 0.4486, 0.4322, 0.027], ["La", 0.5414, 0.2142, 0.8105], ["O", 0.8444, 0.6, 0.6768], ["N", 0.0139, 0.8931, 0.4495], ["La", 0.9217, 0.9546, 0.8416], ["O", 0.0683, 0.1886, 0.9695], ["O", 0.6659, 0.2932, 0.3757], ["N", 0.8754, 0.4209, 0.8661], ["N", 0.2933, 0.0344, 0.1048], ["O", 0.9186, 0.3869, 0.6128], ["La", 0.928, 0.7005, 0.075], ["O", 0.0592, 0.6586, 0.9135], ["O", 0.8518, 0.5408, 0.1818], ["O", 0.6751, 0.4291, 0.5492], ["O", 0.4796, 0.4668, 0.4064], ["La", 0.2829, 0.3588, 0.3304], ["N", 0.0317, 0.6218, 0.5055], ["Zr", 0.4013, 0.1541, 0.0669], ["O", 0.2026, 0.5758, 0.6983], ["La", 0.105, 0.9845, 0.5975], ["O", 0.6026, 0.4715, 0.1382], ["La", 0.9326, 0.1461, 0.1125], ["O", 0.513, 0.0775, 0.9471], ["La", 0.1808, 0.7561, 0.7801], ["La", 0.0076, 0.5247, 0.7818], ["O", 0.5907, 0.6509, 0.2912], ["O", 0.9573, 0.1395, 0.4776], ["O", 0.5853, 0.8676, 0.2078], ["O", 0.1283, 0.7369, 0.1401], ["N", 0.2178, 0.3992, 0.5304], ["Zr", 0.2212, 0.6261, 0.0366], ["N", 0.5223, 0.0986, 0.1779], ["La", 0.6331, 0.9619, 0.6182], ["La", 0.1567, 0.9024, 0.0425], ["Zr", 0.2018, 0.5596, 0.5243], ["O", 0.2351, 0.1387, 0.6086], ["O", 0.4402, 0.0126, 0.4522], ["La", 0.5689, 0.701, 0.0932], ["O", 0.1219, 0.3263, 0.7672], ["O", 0.0902, 0.5124, 0.1137], ["O", 0.8209, 0.0637, 0.2465], ["La", 0.2047, 0.1374, 0.8251], ["La", 0.3996, 0.9552, 0.2538], ["La", 0.789, 0.2481, 0.5365], ["La", 0.3848, 0.6352, 0.3072], ["O", 0.3459, 0.3072, 0.1413], ["N", 0.7587, 0.9644, 0.4593], ["La", 0.883, 0.7831, 0.5888], ["O", 0.8982, 0.4286, 0.3768], ["O", 0.1108, 0.3175, 0.2355], ["O", 0.576, 0.5865, 0.7277], ["O", 0.2756, 0.766, 0.949], ["O", 0.1638, 0.9563, 0.865], ["La", 0.6515, 0.9928, 0.058], ["La", 0.69, 0.4819, 0.3087], ["Zr", 0.9816, 0.4323, 0.2249], ["N", 0.5711, 0.843, 0.961], ["O", 0.5099, 0.8334, 0.7195], ["O", 0.2563, 0.8786, 0.6546], ["O", 0.218, 0.5461, 0.35], ["O", 0.2598, 0.49, 0.9373], ["La", 0.1696, 0.3405, 0.0342], ["La", 0.6226, 0.115, 0.3421], ["La", 0.3034, 0.41, 0.7467], ["Zr", 0.9032, 0.0095, 0.3904], ["O", 0.0104, 0.1043, 0.7294], ["N", 0.3773, 0.6067, 0.1103], ["O", 0.6014, 0.1618, 0.5392], ["O", 0.3596, 0.6484, 0.5161], ["N", 0.3464, 0.2545, 0.9105], ["O", 0.5903, 0.7945, 0.5052], ["O", 0.8968, 0.3288, 0.1275], ["O", 0.7377, 0.6464, 0.9884], ["O", 0.6007, 0.3831, 0.9039], ["La", 0.389, 0.8374, 0.5292], ["La", 0.0856, 0.2749, 0.5798], ["La", 0.7128, 0.7928, 0.3433], ["Zr", 0.5299, 0.3373, 0.4952], ["N", 0.7739, 0.8782, 0.7294], ["O", 0.9521, 0.8896, 0.0162], ["O", 0.4556, 0.0641, 0.7085], ["O", 0.7675, 0.6274, 0.4534], ["N", 0.4485, 0.2997, 0.6456], ["O", 0.8207, 0.109, 0.9676], ["La", 0.7655, 0.4522, 0.0263], ["La", 0.4229, 0.9194, 0.861], ["O", 0.4138, 0.2372, 0.4191], ["La", 0.663, 0.7403, 0.8167], ["Zr", 0.8913, 0.5265, 0.5162], ["La", 0.9094, 0.2399, 0.8353], ["Zr", 0.406, 0.1431, 0.5682], ["O", 0.8998, 0.7739, 0.2543], ["O", 0.0193, 0.844, 0.7054], ["O", 0.3006, 0.811, 0.3441], ["O", 0.74, 0.2462, 0.7249]]}, "run_times": ["r²SCAN and HSE06 on the channel's crystal in our DFT code (8 atoms): 8 s on 16 vCPUs (Intel Xeon).", "melt, quench and vibrations of the glass with PET-MAD, 6 runs (98 atoms): 1,315 to 2,232 s each on 4 vCPUs (AMD EPYC).", "r²SCAN relaxation of the glass in our DFT code, 6 runs (98 atoms): 118 to 573 s each on 16 vCPUs (AMD EPYC, Intel Xeon).", "levels of the glass in our DFT code, once with HSE06 and twice with dielectric-dependent PBE0, 6 runs (98 atoms): 279 to 689 s each on 16 vCPUs (AMD EPYC).", "melt and quench of the insulator on the channel with PET-MAD, 10 runs (265 atoms): 795 to 1,283 s each on 16 vCPUs (AMD EPYC, Intel Xeon).", "r²SCAN relaxation of the stack in our DFT code, 10 runs (361 atoms): 235 to 1,020 s each on 16 vCPUs (AMD EPYC, Intel Xeon)."]}